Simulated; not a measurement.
{"formula": "Sm2Cu2In", "space_group": "P4/mbm", "property": "optical response and colour of a metal", "method": {"name": "r²SCAN", "program": "our DFT code", "known_error": "In our tests on 21 metals, its reflectance near 633 nm missed the measured one by 4 percentage points in the median, but by 19 to 28 in copper, TiN and AuAl₂, and in an earlier test by 38 in VN."}, "notes": ["The spectrum is that of independent particles, without local fields or spin–orbit coupling. The free electrons' damping isn't calculated, but taken as 0.1 eV. The transitions between bands are smeared by 0.1 eV, and their lifetimes, which would smooth peaks and dips, are left out.", "A reflectance is a flat surface's at normal incidence, and the colour is that of its mirror reflection in daylight. They and ε are means over polarisations. The film is free-standing and has that mean ε, and the sunlight is AM1.5G. The sphere is far smaller than the wavelength, and a value for a range is a mean over photon energy. The dip is the lowest clear local minimum from 390 to 750 nm, and its place is only rough.", "r²SCAN puts the filled d bands of Cu too high, so any transitions from them begin too low, in a true metal by some tenths of an eV. The 4f electrons of Sm are held in the core, so every transition from or to them is missing.", "The lowest plasmon is taken as the first energy at which ε₁ rises through zero with an ε₂ under 2, or under 5 if that zero is sharp. The strongest peak of energy loss can lie far higher. Over 8 eV ε₁ often grazes zero, so the plasmon can be many eV wide, and another zero could have counted. Its energy hasn't been tested against measurement.", "The remaining notes are on the crystal's structure and ground state.", "Sm is calculated as trivalent, with its 4f electrons held in the core, so their moment and levels are left out. Its PAW file is pslibrary's, regenerated with an added f projector that was set by agreement with VASP."], "structure": {"cell": {"a": 7.612, "c": 3.8}, "sites": [["Sm", "4g", 0.1752, 0.6752, 0], ["Cu", "4h", 0.3818, 0.8818, 0.5], ["In", "2b", 0, 0, 0.5]], "relaxed_in": "r²SCAN", "starting_structure": "a calculated one from the Open Quantum Materials Database"}, "values": {"unscreened_plasma_energy_of_free_electrons_eV": 3.63, "least_unscreened_plasma_energy_over_polarisations_eV": 3.15, "polarisation_of_plasmon_and_onset": "along c", "lowest_plasmon_eV": 12.98, "interband_onset_eV": null, "reflectance_percent": {"450 nm": 46, "550 nm": 46, "633 nm": 50, "650 nm": 51}, "permittivity_at_633_nm": {"ε1": -1.8, "ε2": 15}, "dip_in_reflectance": {"wavelength_nm": 440, "reflectance_percent": 45}, "interband_ε2": {"0.5 eV": 63, "0.75 eV": 41, "1 eV": 35, "1.25 eV": 26, "1.5 eV": 18, "2 eV": 14, "3 eV": 13, "5 eV": 6.0}, "plasmonic_quality_−ε1/ε2_at_633_nm": 0.12, "colour_CIELAB": {"L*": 74, "a*": 0, "b*": 1, "C*": 1}, "sunlight_absorbed_by_an_opaque_piece_percent": 43, "daylight_through_a_10_nm_film_percent": 31, "width_of_hyperbolic_range_eV": 0.0, "absorption_of_a_small_sphere_in_water_um2_per_um3": {"400 to 700 nm": 17, "700 to 1350 nm": 6.7}, "mean_interband_ε2_from_800_to_2500_nm": 34}, "ground_state": {"method": "r²SCAN", "program": "our DFT code", "energy_above_hull_meV_per_atom": 0, "magnetic_order_without_4f_moments": "none"}, "notes_on_the_results": {"notes": ["The free electrons' plasma energy is 3.63 eV (3.2 across c and 4.4 along c). The plasmon is given for light polarised along c, where the crystal conducts best. That polarisation's ε₁ first rises through zero at 1.95 eV, but with an ε₂ of 8.7 that is too damped to count as a plasmon. The lowest zero that is sharp, or has little loss, is the plasmon at 12.98 eV.", "For light polarised along c, the ε₂ of the transitions between bands is already over 1 at 0.3 eV, the lowest energy that is looked at, so no onset is given. A clear window, in which it stays under 1 just above the plasmon, is looked for only where the plasmon lies under 5 eV.", "At 633 nm, by axis, ε is −2.7 + 18i across c and 0.10 + 8.7i along c. Depending on the polarisation, it reflects 55% across c and 40% along c, a contrast of 16 points by the unrounded values.", "The absorption of a small sphere of it in water has no strong, clear peak between 0.5 and 5 eV, but rises to 88 μm² per μm³ by 5 eV. The sphere's plasmon needs ε₁ near −3.5 and a small ε₂.", "From 1.96 eV to 2.79 eV, ε₁ is negative for one polarisation and positive for another, and that is the widest of several such stretches. But to count as hyperbolic it has to be larger in size than ε₂ in both, and no such range is 0.05 eV wide. Within that stretch it comes nearest at 2.03 eV, where ε is −2.6 + 17i across c and 1.5 + 8.5i along c."]}, "run_times": {"this_property": ["Our DFT code, r²SCAN single point with independent-particle optics (10 atoms, 256 k-points, 83 empty bands): 22 min on 4 vCPUs (AMD EPYC)."]}}